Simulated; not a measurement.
{"formula": "BaSrCa2Ni", "space_group": "P4/mmm", "property": "Bader charges", "method": {"name": "r²SCAN, with Bader's analysis of the density", "program": "our DFT code", "known_error": "In our tests on over 100 crystals, our DFT code's and VASP's mean charges of an element differed by 0.01 e in the median, and by about 0.3 e at most, in perchlorates, where our DFT code's match a calculation with all the electrons."}, "notes": ["A Bader charge is not an oxidation state: in a salt it's usually smaller, and in an alloy it also counts how the atoms share the space.", "Our own script averages the atoms' charges, and gives any maximum of the density on a bond between two like atoms of a non-metal or metalloid to those atoms.", "The remaining notes are on the crystal's structure and ground state.", "r²SCAN can give a metal moments that are too large, or that the real one lacks, and can choose the wrong order."], "caution": "Some of these results are doubtful; see the notes after them.", "values": {"mean_charges_e": null}, "structure": {"cell": {"a": 5.789, "c": 5.949}, "sites": [["Ba", "1a", 0, 0, 0], ["Sr", "1c", 0.5, 0.5, 0], ["Ca", "2e", 0, 0.5, 0.5], ["Ni", "1d", 0.5, 0.5, 0.5]], "relaxed_in": "r²SCAN", "starting_structure": "a calculated one from the Alexandria database"}, "ground_state": {"method": "r²SCAN", "program": "our DFT code", "energy_above_hull_meV_per_atom": 78, "magnetic_order": "ferromagnetic"}, "notes_on_the_results": {"notes": ["A run for this analysis departs from the ground state's: a moment differs by 0.36 μB. So one of the two isn't converged, or they are in different states. For that reason its figures, which follow, don't count as the crystal's values.", "Bader charges, in e, as each element's mean: Ba +0.62, Sr +0.96, Ca +0.69 and Ni −2.96.", "The atoms' regions have mean volumes, in Å³, of: Ba 45.6, Sr 29.2, Ca 31.1 and Ni 62.4."]}, "run_times": {"this_property": ["Our DFT code, r²SCAN single point with Bader charges, 2 runs (5 atoms, 432 k-points, spin-polarised): 80 to 88 s each on 4 vCPUs (AMD EPYC)."]}}